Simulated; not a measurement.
{"formula": "Nb3W(PO4)6", "space_group": "R3", "property": "band gap and magnetic moments under pressure", "method": {"name": "r²SCAN+U (U = 3 eV on W), from cells of slightly less and more volume with the shape and atoms relaxed, at 0 K", "program": "dft", "known_error": "In our tests of r²SCAN on nine mostly stiff crystals without moments, the gap's dE/d ln V was on average 1.0 eV from the measured one and its dE/dP 7 meV per GPa, though a soft crystal's error per GPa can be many times that, and those tests say nothing of a magnet's slopes."}, "notes": ["The slopes leave out spin–orbit coupling, which can change them.", "The remaining notes are on the crystal's structure and ground state.", "The gap in r²SCAN+U may be too narrow, but a U on Mo or W can also open a gap in a crystal that is really a metal.", "The magnetic orders were compared without spin–orbit coupling, which is strong on W, and can change which is lowest.", "r²SCAN+U can choose the wrong magnetic order, or give one to a crystal that really has none."], "caution": "The crystal's structure or ground state is in some doubt; see the notes after the results.", "structure": {"cell": {"a": 8.7, "c": 22.316}, "sites": [["Nb", "3a", 0, 0, 0], ["Nb", "3a", 0, 0, 0.2163], ["Nb", "3a", 0, 0, 0.4987], ["W", "3a", 0, 0, 0.7154], ["P", "9b", 0.0042, 0.7209, 0.1075], ["P", "9b", 0.0515, 0.3829, 0.2754], ["O", "9b", -0.0011, 0.1879, 0.2634], ["O", "9b", 0.0205, 0.1943, 0.5519], ["O", "9b", 0.0485, 0.8456, 0.053], ["O", "9b", 0.056, 0.836, 0.7689], ["O", "9b", 0.1706, 0.446, 0.3289], ["O", "9b", 0.1504, 0.6621, 0.8307], ["O", "9b", 0.175, 0.4578, 0.6187], ["O", "9b", 0.1615, 0.6866, 0.1153]], "relaxed_in": "r²SCAN+U (U = 3 eV on W)", "starting_structure": "a calculated one from the Materials Project"}, "values": {"gap_slope_with_pressure_meV_per_GPa": 18.0, "gap_slope_with_log_volume_eV": -1.12, "least_direct_gap_slope_with_log_volume_eV": -1.07, "log_moment_slope_with_log_volume": 0.04, "hydrostatic_bulk_modulus_GPa": 62.2}, "ground_state": {"method": "r²SCAN+U", "program": "dft", "energy_above_hull_meV_per_atom": 0, "band_gap_eV": 0.93, "band_gap_with_spin_orbit_eV": 0.78, "magnetic_order": "ferromagnetic", "kind_of_order_is_decided_in_this_method": false}, "notes_on_the_results": {"notes": ["With 2% less and more volume (steps of 0.02 in ln V), and the shape and atoms relaxed, in the same magnetic order, the pressure changes by +1.16 and −1.32 GPa, which is a bulk modulus of 62.2 GPa. Each 1% of volume changes a by 0.18% and c by 0.65%.", "The r²SCAN+U gap changes by +26 meV when squeezed and by −19 meV when stretched, so dE/d ln V is −1.12 eV and dE/dP is 18.0 meV per GPa.", "The least direct gap changes by +25 meV when squeezed and by −18 meV when stretched, so its dE/d ln V is −1.07 eV and its dE/dP is 17.2 meV per GPa.", "The integral of the spin density's size, which is 0.09 μB per atom, changes by −0.08% when squeezed and by +0.08% when stretched, so d ln m/d ln V is 0.04. The net moment doesn't change.", "The remaining notes are on the crystal's structure and ground state.", "The magnetic order is undecided, since the lowest states are too close to rank with confidence. The spins lie 8.7 Å or more apart and hardly couple, so they would be paramagnetic at all but the lowest temperatures."]}, "run_times": {"this_property": ["r²SCAN+U relaxation in a fixed cell, 7 runs (34 atoms, 98 k-points, spin-polarised): from 88 s (5 steps) to 4.3 min (7 steps) on 16 vCPUs, summing to 15 min.", "r²SCAN+U single point with band energies, 3 runs (34 atoms, 98 k-points, spin-polarised): from 59 s (bands at 33 k-points) to 67 s (bands at 32 k-points) on 16 vCPUs, summing to 3.2 min.", "Together these used 5.0 vCPU-hours."]}}